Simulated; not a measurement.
{"material": "amorphous SiO₂/largely crystalline HfO₂ with an oxide layer of 75% Tc and 25% Be", "family": "dipole layers between amorphous silica and largely crystalline hafnia", "design": {"dopant": "Be", "codopant": "Tc", "share": 75}, "added_cations_1e14_per_cm2": {"Be": 1.81, "Tc": 5.44}, "method": "Learned potentials made this structure. NEP89 quenched the two films, and PET-MAD relaxed them, and then, with every mass set to 25 u, melted the middle of the stack at 5000 K, held it at 3200 K for 4.5 ps, cooled it to 1400 K in 9 ps and then to 100 K, and relaxed it. r²SCAN at 500 eV (PAW, Γ point, dipole correction) then relaxed it for up to 12 steps, towards 0.12 eV/Å. Atoms tagged 0 stayed where the potentials put them, and those tagged 2 moved as one body. The undoped stacks' and crystalline oxides' values were calculated beforehand in the DFT code, with the same PAW files. A threshold shift is the vacuum step of a blank, which is the same stack with a layer of HfO₂, less this stack's. In trials with Tc alone, no chain of bonds joined the silica to the hafnia in 8 of 11 cells. The shift of such a cell is that of two separate faces with the oxide between them, and not of a bonded gate stack.", "check_against_measurements": "This method missed its check: for six elements, differences between mean shifts were 0.32 V off, where 0.25 was allowed and predicting no change gives 0.44. That supports a large change's direction, and not its size. The other quantities are unchecked. No measured shift was compared for Be. No measured shift was compared for Tc.", "limits": "There is no silicon channel, gate metal or fixed charge, and the layer was put at the interface by hand. The potentials have no explicit long-range electrostatics. PET-MAD's energies favour large dipoles more than r²SCAN's do, so it probably exaggerates differences between layers. The slab's free faces can set its gap. The melt's height is fixed by an assumed volume for each oxide, which the added thickness mostly repeats.", "note": "This is one small glass. Its step scatters from glass to glass by 0.6 to 1.2 V, depending on the layer, so only the mean of many is a prediction. A state's shares are as the DFT code divides it among the atoms, and another division would give other shares.", "zero_of_the_shifts": "The blank only adds HfO₂ to HfO₂, which should shift nothing, yet its vacuum step lies 0.26 ± 0.05 V from that of the stack with no layer, for an unknown cause. So the zero of these shifts is unsure by about that much, and those from the blank were mostly more negative than the measured ones.", "r2SCAN": {"vacuum_step_hafnia_less_silica_eV": -1.823, "slab_gap_eV": 0.662, "highest_filled_state_shares": {"Si": 0.0, "O": 0.93, "Hf": 0.05, "Tc": 0.01, "Be": 0.02}, "lowest_empty_state_shares": {"Si": 0.0, "O": 0.48, "Hf": 0.03, "Tc": 0.49, "Be": 0.0}, "threshold_shift_V": 0.431, "largest_force_left_eV_per_angstrom": 0.101, "dopants": {"Be": {"effective_coordination_number": 3.47, "oxygen_bond_angstrom": 1.577, "share_of_its_oxygens_on_Si": 0.0, "share_of_its_oxygens_on_Hf": 0.86}, "Tc": {"effective_coordination_number": 4.1, "oxygen_bond_angstrom": 1.732, "share_of_its_oxygens_on_Si": 0.0, "share_of_its_oxygens_on_Hf": 0.54}}, "Si_O_Si_bridges": 48, "oxygens_on_one_Si": 0, "O_O_bonds": 0}, "structure_from_the_learned_potentials": {"cell_angstrom": [10.5, 10.5, 31.0], "elements": "Si O O O O O O O O O Si Si O Si O O O O O Si O O Si Si Si O O Si O O O O O Si Si Si Si O O O Si O Si O O Si O Si O O O O O O O Si Si O O Si O Si Si O O Si O O O O O Si Hf Hf O Hf Hf O O O Hf O Hf O O O O O O O O O O O Hf Hf O O O O O O O O O O O Hf O O O Hf O Hf Hf O Hf O O Hf O Hf Hf O O Hf O O Hf O O Hf Hf O Hf O O O Hf O Hf O O Hf O O O O Tc O Be O O O O O Tc O O O O O Tc O O Tc Be Tc O O O Tc O O O", "tags": "0100100000001111101000011001101000111101010101101010101100100110000111101112121222122222222111221122211212211212121112121222111221112121111212211111111111111111111111111111111", "positions_angstrom": [[1.001, 0.464, 6.152], [0.79, 9.291, 9.897], [0.733, 9.462, 5.525], [10.414, 1.648, 5.81], [2.739, 8.948, 11.753], [9.079, 9.995, 8.489], [3.467, 5.588, 7.364], [7.79, 6.24, 5.164], [2.524, 7.428, 5.539], [0.857, 7.606, 7.477], [3.625, 1.691, 6.615], [9.263, 5.832, 5.746], [9.137, 1.86, 12.202], [4.195, 9.559, 11.501], [6.297, 1.956, 12.227], [7.605, 4.072, 12.082], [7.311, 6.639, 11.521], [1.061, 4.887, 7.713], [0.606, 0.025, 12.168], [0.24, 6.236, 8.106], [2.949, 3.075, 7.102], [9.174, 3.035, 7.843], [0.988, 7.881, 5.874], [8.154, 5.297, 11.199], [2.35, 3.744, 11.156], [4.939, 6.402, 5.215], [7.831, 2.153, 5.786], [0.083, 1.456, 11.533], [0.33, 6.396, 9.686], [4.55, 7.909, 7.296], [4.886, 1.85, 10.014], [6.599, 3.22, 7.843], [0.977, 0.293, 7.757], [2.572, 4.368, 7.976], [7.723, 2.512, 11.678], [0.052, 10.427, 9.012], [0.52, 6.206, 11.283], [7.435, 9.009, 10.341], [10.41, 6.859, 5.154], [5.366, 8.498, 11.926], [3.802, 6.824, 6.331], [7.776, 2.343, 10.057], [9.294, 2.764, 6.22], [8.07, 4.828, 9.613], [5.089, 1.95, 5.948], [6.434, 7.832, 10.89], [2.672, 3.953, 9.557], [7.906, 3.385, 8.82], [1.198, 2.653, 11.587], [3.947, 0.714, 7.849], [4.2, 0.524, 12.212], [9.305, 6.053, 7.371], [10.375, 1.225, 9.947], [6.349, 5.993, 7.326], [1.788, 5.22, 11.633], [4.774, 1.938, 11.635], [7.565, 9.588, 8.819], [6.233, 4.165, 5.389], [0.582, 7.688, 11.945], [6.339, 5.727, 5.719], [6.504, 0.295, 8.594], [4.97, 0.548, 9.062], [1.159, 9.136, 11.474], [2.498, 0.951, 5.704], [7.126, 8.416, 7.8], [6.422, 2.822, 6.256], [9.533, 4.225, 5.494], [9.662, 5.488, 11.74], [5.659, 7.179, 9.614], [3.736, 3.193, 11.876], [4.442, 9.777, 9.908], [5.906, 7.376, 8.031], [1.986, 2.986, 21.744], [8.548, 2.894, 21.676], [1.91, 6.545, 20.118], [8.788, 7.004, 25.418], [3.357, 0.13, 20.539], [1.784, 8.258, 23.833], [3.589, 1.709, 21.97], [1.787, 0.283, 24.028], [3.536, 9.67, 24.317], [5.286, 8.258, 23.835], [3.59, 6.958, 18.951], [0.04, 5.854, 25.841], [3.536, 3.047, 25.788], [8.787, 5.531, 24.031], [0.037, 8.294, 25.79], [5.285, 3.007, 23.832], [7.032, 3.046, 25.787], [7.036, 8.296, 25.792], [3.538, 0.607, 25.842], [7.18, 1.239, 15.622], [1.469, 9.408, 20.184], [6.49, 8.528, 19.849], [3.537, 4.419, 24.317], [0.037, 9.668, 24.319], [7.08, 1.406, 22.068], [3.5, 6.444, 14.649], [0.037, 3.045, 25.786], [7.036, 0.606, 25.846], [1.787, 3.008, 23.832], [0.151, 9.388, 22.223], [1.656, 1.3, 20.62], [3.537, 5.856, 25.844], [7.747, 2.071, 19.905], [8.786, 8.258, 23.835], [5.288, 0.282, 24.027], [6.948, 6.559, 19.504], [9.989, 1.323, 21.688], [5.286, 5.533, 24.028], [2.603, 7.403, 17.165], [7.036, 9.669, 24.321], [5.271, 6.262, 18.068], [1.788, 7.003, 25.415], [5.316, 8.053, 21.649], [0.064, 6.866, 21.963], [7.148, 0.106, 20.365], [8.786, 0.282, 24.032], [8.954, 6.712, 20.027], [5.287, 1.754, 25.415], [6.992, 9.359, 22.174], [8.786, 1.754, 25.417], [5.286, 7.004, 25.417], [7.035, 5.857, 25.841], [3.104, 0.49, 18.397], [5.432, 2.555, 21.651], [9.266, 3.941, 20.064], [0.037, 0.606, 25.842], [1.788, 1.755, 25.415], [8.563, 2.741, 17.534], [3.231, 4.791, 18.124], [1.827, 7.957, 21.752], [7.035, 4.419, 24.317], [3.476, 9.483, 22.207], [0.038, 4.419, 24.316], [7.034, 6.842, 21.702], [6.948, 4.015, 22.154], [3.54, 6.954, 22.281], [8.742, 7.968, 21.732], [1.789, 5.533, 24.025], [0.031, 5.474, 20.448], [3.533, 8.297, 25.787], [8.786, 3.008, 23.833], [5.299, 4.151, 18.168], [0.17, 4.112, 22.144], [3.525, 4.291, 22.12], [5.249, 0.67, 20.323], [9.669, 0.448, 16.288], [2.175, 6.525, 15.669], [7.789, 6.837, 17.504], [3.993, 5.666, 21.611], [1.556, 3.876, 19.889], [8.995, 9.551, 20.421], [3.897, 8.617, 19.943], [5.117, 9.989, 16.8], [3.075, 0.83, 15.62], [7.43, 5.933, 16.04], [4.905, 2.331, 17.164], [0.93, 7.302, 14.869], [1.265, 2.609, 17.447], [4.936, 6.194, 20.48], [8.888, 5.393, 15.4], [1.537, 4.126, 18.059], [0.227, 5.267, 18.211], [4.884, 3.325, 19.893], [4.064, 0.781, 16.971], [8.188, 3.359, 19.044], [8.261, 1.125, 16.906], [6.383, 4.533, 16.282], [1.673, 4.895, 16.087], [10.184, 0.682, 19.004], [0.099, 0.129, 20.528], [7.087, 4.545, 18.94], [6.727, 6.954, 14.908], [7.549, 0.133, 18.162]]}, "structure_after_r2SCAN": {"cell_angstrom": [10.5, 10.5, 31.0], "elements": "Si O O O O O O O O O Si Si O Si O O O O O Si O O Si Si Si O O Si O O O O O Si Si Si Si O O O Si O Si O O Si O Si O O O O O O O Si Si O O Si O Si Si O O Si O O O O O Si Hf Hf O Hf Hf O O O Hf O Hf O O O O O O O O O O O Hf Hf O O O O O O O O O O O Hf O O O Hf O Hf Hf O Hf O O Hf O Hf Hf O O Hf O O Hf O O Hf Hf O Hf O O O Hf O Hf O O Hf O O O O Tc O Be O O O O O Tc O O O O O Tc O O Tc Be Tc O O O Tc O O O", "tags": "0100100000001111101000011001101000111101010101101010101100100110000111101112121222122222222111221122211212211212121112121222111221112121111212211111111111111111111111111111111", "positions_angstrom": [[1.001, 0.464, 6.152], [0.778, 9.284, 9.896], [0.733, 9.462, 5.525], [10.414, 1.648, 5.81], [2.736, 8.958, 11.726], [9.079, 9.995, 8.489], [3.467, 5.588, 7.364], [7.79, 6.24, 5.164], [2.524, 7.428, 5.539], [0.857, 7.606, 7.477], [3.625, 1.691, 6.615], [9.263, 5.832, 5.746], [9.142, 1.86, 12.2], [4.201, 9.554, 11.487], [6.296, 1.965, 12.224], [7.615, 4.074, 12.085], [7.315, 6.635, 11.523], [1.061, 4.887, 7.713], [0.602, 0.02, 12.164], [0.24, 6.236, 8.106], [2.949, 3.075, 7.102], [9.174, 3.035, 7.843], [0.988, 7.881, 5.874], [8.157, 5.296, 11.19], [2.35, 3.743, 11.15], [4.939, 6.402, 5.215], [7.831, 2.153, 5.786], [0.088, 1.454, 11.53], [0.328, 6.408, 9.685], [4.55, 7.909, 7.296], [4.884, 1.848, 10.01], [6.599, 3.22, 7.843], [0.977, 0.293, 7.757], [2.572, 4.368, 7.976], [7.728, 2.514, 11.678], [0.05, 10.424, 9.009], [0.525, 6.203, 11.275], [7.437, 9.008, 10.341], [10.41, 6.859, 5.154], [5.367, 8.495, 11.921], [3.802, 6.824, 6.331], [7.777, 2.346, 10.059], [9.294, 2.764, 6.22], [8.069, 4.828, 9.61], [5.089, 1.95, 5.948], [6.439, 7.829, 10.888], [2.678, 3.954, 9.556], [7.906, 3.385, 8.82], [1.2, 2.652, 11.575], [3.947, 0.714, 7.849], [4.214, 0.519, 12.198], [9.305, 6.053, 7.371], [10.379, 1.22, 9.947], [6.349, 5.993, 7.326], [1.791, 5.219, 11.632], [4.776, 1.939, 11.626], [7.565, 9.588, 8.819], [6.233, 4.165, 5.389], [0.592, 7.681, 11.955], [6.339, 5.727, 5.719], [6.504, 0.295, 8.594], [4.971, 0.547, 9.057], [1.155, 9.134, 11.467], [2.498, 0.951, 5.704], [7.126, 8.416, 7.8], [6.422, 2.822, 6.256], [9.533, 4.225, 5.494], [9.666, 5.483, 11.726], [5.666, 7.174, 9.614], [3.736, 3.192, 11.874], [4.451, 9.773, 9.9], [5.906, 7.376, 8.031], [2.58, 3.151, 21.405], [9.111, 3.087, 21.305], [2.478, 6.706, 19.744], [9.362, 7.186, 25.04], [3.933, 0.34, 20.171], [2.358, 8.44, 23.456], [4.2, 1.913, 21.599], [2.361, 0.465, 23.651], [4.111, 9.852, 23.94], [5.86, 8.44, 23.458], [4.154, 7.203, 18.58], [0.614, 6.036, 25.464], [4.11, 3.229, 25.411], [9.361, 5.713, 23.654], [0.611, 8.476, 25.413], [5.859, 3.189, 23.455], [7.607, 3.228, 25.41], [7.61, 8.478, 25.416], [4.112, 0.789, 25.464], [7.707, 1.551, 15.32], [2.046, 9.596, 19.806], [7.062, 8.729, 19.464], [4.111, 4.601, 23.94], [0.611, 9.85, 23.942], [7.658, 1.595, 21.694], [3.576, 7.242, 14.08], [0.611, 3.227, 25.409], [7.61, 0.788, 25.469], [2.361, 3.19, 23.455], [0.72, 9.567, 21.833], [2.211, 1.466, 20.327], [4.112, 6.038, 25.467], [8.229, 2.324, 19.547], [9.36, 8.44, 23.458], [5.863, 0.464, 23.65], [7.515, 6.761, 19.117], [10.522, 1.487, 21.286], [5.86, 5.715, 23.651], [3.196, 7.789, 16.849], [7.61, 9.851, 23.944], [5.813, 6.465, 17.702], [2.362, 7.185, 25.038], [5.888, 8.239, 21.289], [0.629, 7.049, 21.604], [7.692, 0.311, 19.958], [9.36, 0.464, 23.655], [9.52, 6.922, 19.672], [5.861, 1.936, 25.038], [7.568, 9.553, 21.783], [9.361, 1.936, 25.04], [5.86, 7.186, 25.04], [7.609, 6.039, 25.464], [3.623, 0.738, 18.053], [6.024, 2.776, 21.222], [9.831, 4.152, 19.692], [0.611, 0.788, 25.465], [2.362, 1.937, 25.038], [9.2, 2.952, 17.211], [3.741, 5.056, 17.663], [2.407, 8.139, 21.391], [7.609, 4.601, 23.94], [4.031, 9.674, 21.829], [0.612, 4.601, 23.939], [7.601, 7.034, 21.337], [7.517, 4.213, 21.764], [4.106, 7.137, 21.916], [9.287, 8.162, 21.374], [2.364, 5.715, 23.648], [0.575, 5.688, 20.1], [4.107, 8.479, 25.41], [9.36, 3.19, 23.456], [5.872, 4.372, 17.736], [0.774, 4.289, 21.745], [4.093, 4.49, 21.72], [5.814, 0.902, 19.921], [10.219, 0.684, 15.849], [2.498, 7.105, 15.346], [8.374, 7.02, 17.138], [4.556, 5.866, 21.22], [2.102, 3.969, 19.413], [9.557, 9.744, 20.038], [4.482, 8.832, 19.587], [5.638, 10.303, 16.393], [3.472, 0.992, 15.276], [7.933, 6.238, 15.62], [5.297, 2.618, 16.706], [1.092, 7.921, 14.96], [1.843, 3.022, 16.81], [5.51, 6.416, 20.111], [9.345, 5.812, 14.823], [2.078, 4.414, 17.685], [0.746, 5.501, 17.795], [5.392, 3.562, 19.458], [4.52, 1.031, 16.577], [8.73, 3.576, 18.684], [8.849, 1.363, 16.535], [6.975, 4.777, 15.889], [2.186, 5.418, 15.653], [10.804, 0.815, 18.616], [0.647, 0.265, 20.163], [7.633, 4.748, 18.552], [7.081, 7.31, 14.652], [8.152, 0.362, 17.804]]}, "run_times": ["melt and quench of 2 cells with the learned potential PET-MAD, 64 runs (175 atoms): 2,237 to 7,540 s each on 4 vCPUs (AMD EPYC, Intel Xeon).", "r²SCAN relaxation, 126 runs (175 atoms): 213 to 1,659 s each on 16 vCPUs (AMD EPYC, Intel Xeon).", "HSE06 single point, 3 runs (175 atoms): 982 to 1,616 s each on 16 vCPUs (AMD EPYC, Intel Xeon)."]}